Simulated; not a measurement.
{"step": "SiHCl2* → SiCl2* + H*", "face": "CoSi₂(111)", "about": "Part of a network of reactions for the thermal atomic layer deposition of CoSi2 on itself. The slab was cut from the crystal at rev-vdW-DF2's lattice (a = 5.349 Å), and is 10.7 Å thick, with its lowest 50% of atoms held and Si outermost. In rev-vdW-DF2 it had the lowest surface energy of 18 endings of 9 low-index faces that aren't polar, each in its smallest cell, at chemical potentials midway between those of the film's equilibria with its two neighbouring solids. In rev-vdW-DF2's tests of this slab with Cl, CO and an adatom, a finer k-mesh than the energies' moved an energy of adsorption by up to 0.02 eV (1.6%), a wider cell (where the site was the same) by 0.01 eV (1.2%), and more held layers by 0.09 eV (7.5%), where the percentages are of those energies' mean size.", "method": "Plane-wave PAW DFT in our DFT code. rev-vdW-DF2 made the structures and vibrations, from starts that learned potentials proposed, and r²SCAN+rVV10, optB88-vdW and RPBE are single points on those structures. optB88-vdW is close kin to rev-vdW-DF2, so their agreement shows little, and RPBE has no dispersion, so it binds large fragments too weakly. A star marks what is adsorbed. Each fragment is alone in its cell on a clean face, where a film that grows is crowded and rough. Energies are electronic, with no zero-point energy unless they say so. The slab is Co36Si72, with its lowest 54 atoms held, in a cell of 1.12 nm² by 27.5 Å, with a dipole correction. Its k-mesh is 2×2 shifted for structures and 3×3 shifted for energies, which are extrapolated from a Gaussian smearing of 0.2 eV. Each energy had a search for lower electronic states. rev-vdW-DF2's also tested for a magnet, and the other methods have spin only where it found one. Wavenumbers are with the slab held still, so by the reduced mass the stretch of a bond to one of its atoms is too low, by up to about half where that atom is much the lighter. Reactants and products are each at their lowest found, and apart, from runs that aren't among those timed here. Atoms count as bonded within 1.22 times the sum of their covalent radii plus 0.1 Å, and hollows of different stacking aren't told apart.", "search": "The learned potential PET-MAD began 18 scans and 40 guesses with the bonds half made, and refined the lowest, which it also tried at 24 other places. Another learned potential climbed from 32 copies of the lowest tops. DFT tried 2 of the lowest paths, and a lower one may exist. Moves between sites and conformers are taken to be faster than the step. One calculator jumped between all these structures, which is the likely cause of any warning on its trajectory's energy.", "known_errors": ["Against 15 barriers of small molecules on Ru, Rh, Ir and NiAl, derived from measurements (three are those of functionals that match molecular beams, one of them RPBE), the mean absolute error was 0.41 eV (46% of the mean size) in rev-vdW-DF2, 0.50 (55%) in r²SCAN+rVV10, 0.35 (39%) in optB88-vdW and 0.16 (18%) in RPBE. On average rev-vdW-DF2 put the 7 from the gas 0.56 eV (77%) too low, the 5 splittings on the surface 0.29 eV (31%) too low and the 3 recombinations 0.28 eV (22%) too high. In rev-vdW-DF2, 29 differences between them of over 0.2 eV (0.87 on average) were 58% off, and 86% had the right sign. So rev-vdW-DF2 missed our pass mark (0.2 eV and 25%, with differences under 50% off and 85% right in sign). RPBE met it. Trends between faces are barely tested. No measured case had a halogen, a precursor or a large ligand, or was on Mo or a silicide.", "A random 162 steps were searched again on PET-MAD alone, about three times as hard and from another seed. In rev-vdW-DF2 its top was over 0.1 eV lower (about 14% of a typical barrier) in 24, and that much higher in 11. Only 10 of the lower ones were converged saddles that lead to the products, and those were at most 0.5 eV lower.", "As a test of the program alone, VASP made r²SCAN+rVV10 single points on the same structures for 1099 steps of smaller fragments without spin. Its barriers differed from our DFT code's by a mean 0.004 eV (0.6% of their mean size), and by at most 0.03."], "outcome": "The top is a saddle that was converged on DFT's forces, with a negative curvature along its mode. DFT relaxations from its two sides gave the structures before and after it. Those could stop at 0.05 eV/Å, so either may be a shelf and no true minimum.", "top_above_the_reactants_eV": {"rev-vdW-DF2": 0.35, "r²SCAN+rVV10": 0.23, "optB88-vdW": 0.4, "RPBE": 0.33, "range": "0.17 eV, 52% of their mean size (0.17 eV without RPBE)"}, "reaction_energy_eV": {"rev-vdW-DF2": -0.17, "r²SCAN+rVV10": -0.36, "optB88-vdW": -0.09, "RPBE": -0.21, "range": "0.27 eV, 130% of their mean size (0.27 eV without RPBE)", "signs": "agree"}, "rates": {"about": "By transition-state theory, at kT/h over the highest in free energy of the top and the two sides, with no tunnelling, diffusion or count of equivalent paths. Where two fragments meet, a constant is per site, and is to be multiplied by both coverages. The adsorbate's atoms vibrate harmonically on a rigid slab, with imaginary modes and those under 50 cm⁻¹ raised to that, which understates the entropy of what is loosely bound.", "°C": [200, 300, 400], "forward": {"rev-vdW-DF2_zero_point_change_to_the_top_eV": -0.05, "rev-vdW-DF2_prefactor_over_the_top_at_300_°C_per_s": "2.0e+12", "log10_rate_constant_per_s": {"rev-vdW-DF2": [9.0, 9.6, 10.1], "r²SCAN+rVV10": [10.3, 10.7, 10.9], "optB88-vdW": [8.5, 9.2, 9.7], "RPBE": [9.2, 9.8, 10.2], "range": [1.8, 1.5, 1.2], "range_without_RPBE": [1.8, 1.5, 1.2]}}, "backward": {"rev-vdW-DF2_zero_point_change_to_the_top_eV": -0.01, "rev-vdW-DF2_prefactor_over_the_top_at_300_°C_per_s": "2.6e+12", "log10_rate_constant_per_s": {"rev-vdW-DF2": [6.9, 7.9, 8.6], "r²SCAN+rVV10": [6.1, 7.3, 8.0], "optB88-vdW": [7.2, 8.2, 8.8], "RPBE": [6.6, 7.7, 8.4], "range": [1.1, 0.9, 0.8], "range_without_RPBE": [1.1, 0.9, 0.8]}}}, "in_rev-vdW-DF2": {"apart": {"SiHCl2*": "Si to 1 Co and 2 Si", "SiCl2*": "Si to 1 Co and 1 Si", "H*": "H to 1 Co and 1 Si"}, "along_the_path": {"before": {"eV_against_the_top_on_the_structures_mesh": -0.14, "parting_Si2–H3_Å": 1.73, "bonded": "Si to 1 Co and 1 Si; H to 1 Si"}, "top": {"eV_against_the_top_on_the_structures_mesh": 0.0, "parting_Si2–H3_Å": 2.43, "bonded": "Si to 1 Co and 2 Si; H to 1 Si"}, "after": {"eV_against_the_top_on_the_structures_mesh": -0.11, "parting_Si2–H3_Å": 3.08, "bonded": "Si to 1 Co and 1 Si; H to 1 Si"}}, "at_the_top": {"bonds_to_the_slab_Å": {"Si2–Co(s)": [2.15], "Si2–Si(s)": [2.67, 2.68], "H3–Si(s)": [1.53]}, "own_bonds_Å": {"Cl1–Si2": 2.07, "Si2–Cl4": 2.07}, "bader_charge_e": -0.46, "bader_charges_e": {"Cl1": -0.71, "Si2": 1.56, "H3": -0.59, "Cl4": -0.72}, "work_function_eV": {"clean": 5.15, "with_it": 5.1}, "d_band_centre_of_the_bonded_atoms_when_clean_eV": -1.26, "largest_move_of_a_slab_atom_Å": 0.22, "wavenumbers_cm-1": "50i 47 74 118 134 145 254 437 465 510 536 1902", "structure_Å": "Cl1 0.00 0.00 3.08; Si2 1.37 0.62 1.66; H3 0.87 3.00 1.59; Cl4 2.94 1.28 2.85; Co(s) 1.07 0.48 -0.47; Si(s) 3.02 -0.71 0.01; Si(s) 1.04 2.76 0.09"}}, "run_times": ["a search for a fragment's poses with the learned potential PET-MAD (112 atoms): 625 s on 16 vCPUs (AMD EPYC).", "a search for a step's saddles with the learned potential PET-MAD (112 atoms): 1,878 s on 16 vCPUs (AMD EPYC).", "rev-vdW-DF2 search for a saddle and its ends in our DFT code, with the learned potential PET-MAD choosing the steps (112 atoms): 927 s on 16 vCPUs (Intel Xeon).", "rev-vdW-DF2 relaxation of a slab in our DFT code (108 atoms): 32 s on 16 vCPUs (AMD EPYC).", "rev-vdW-DF2 single point on a slab in our DFT code, with a search for lower electronic states, 3 runs (108 to 112 atoms): 19 to 353 s each on 16 vCPUs (AMD EPYC).", "r²SCAN+rVV10 single point on a slab in our DFT code, with a search for lower electronic states, 2 runs (108 to 112 atoms): 115 to 213 s each on 16 vCPUs (AMD EPYC).", "optB88-vdW single point on a slab in our DFT code, with a search for lower electronic states, 2 runs (108 to 112 atoms): 45 to 73 s each on 16 vCPUs (AMD EPYC).", "RPBE single point on a slab in our DFT code, with a search for lower electronic states, 2 runs (108 to 112 atoms): 34 to 54 s each on 16 vCPUs (AMD EPYC).", "searches for saddles and their ends with a learned potential, and not DFT (112 atoms): 9 s on one shared H100.", "rev-vdW-DF2 force constants of an adsorbate by finite differences in our DFT code (112 atoms): 524 s on 16 vCPUs (AMD EPYC)."]}